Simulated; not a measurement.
{"formula": "Cs3Co2Br8", "space_group": "R-3m", "property": "magnetic ordering temperature, exchange couplings and magnons", "method": {"name": "r²SCAN linear response, with a classical Monte Carlo", "program": "The DFT code and UppASD 6.0.2", "known_error": "For each of ten metals of 3d elements in our tests, it gave too high an ordering temperature, by a factor of up to two, and for SrFeO₃ by four."}, "notes": ["These values belong to the calculated collinear order, which may well not be the real one, and another order would have others.", "The spins are turned slightly, with all the electrons free to relax, and the energy is mapped on E = −Σ J e·e over pairs of unit vectors, so a positive J favours parallel spins.", "The response is on a k-mesh of 196 points, with 142 empty bands and a smearing of 0.1 eV.", "The response leaves out the U with which the crystal was relaxed.", "The model leaves out anisotropy, which can hold a collinear order against a small gain.", "The Curie–Weiss temperature is much rougher than an ordering temperature, and can have the wrong sign where couplings compete.", "A coupling's neighbours are the number of such pairs that an atom of its first site has, on average.", "An element's sites are numbered as they come in the structure.", "The remaining notes are on the crystal's structure and ground state.", "r²SCAN+U+rVV10 can choose the wrong magnetic order, or give one to a crystal that really has none."], "caution": "Some of these results are doubtful; see the notes after them.", "structure": {"cell": {"a": 7.363, "c": 29.771}, "sites": [["Cs", "3a", 0, 0, 0], ["Cs", "6c", 0, 0, 0.2081], ["Co", "6c", 0, 0, 0.4059], ["Br", "6c", 0, 0, 0.3262], ["Br", "18h", 0.172, 0.828, 0.5629]], "relaxed_in": "r²SCAN+U+rVV10 (U = 2.3 eV on Co)", "starting_structure": "a calculated one from the Alexandria database"}, "values": {"curie_temperature_K": null, "mean_field_temperature_K": null, "curie_weiss_temperature_K": -8.1, "model_keeps_the_order": false, "magnon_bandwidth_meV": null, "mean_spins_with_what_they_induce_μB": {"Co": 3.49}, "chief_couplings": [{"pair": "Co–Co", "distance_Å": 5.6, "neighbours": 1, "J_meV": 3.8}, {"pair": "Co–Co", "distance_Å": 6.06, "neighbours": 3, "J_meV": 0.52}, {"pair": "Co–Co", "distance_Å": 7.36, "neighbours": 6, "J_meV": -1.27}, {"pair": "Co–Co", "distance_Å": 9.25, "neighbours": 6, "J_meV": 0.03}]}, "ground_state": {"method": "r²SCAN+U+rVV10", "program": "dft", "energy_above_hull_meV_per_atom": 66, "magnetic_order": "ferromagnetic", "kind_of_order_is_decided_in_this_method": false}, "notes_on_the_results": {"notes": ["An oxide or a halide without a gap is often a false metal, whose couplings can be far from the real crystal's.", "In this calculation it is a metal. The moments on Br1 (0.11 μB) and Br2 (0.12 μB) count as induced, and not as spins.", "All of one atom's couplings add up to: Co −2.10 meV. The model fades them out between 7 and 14 Å, and each sum is of the faded ones, though the chief couplings are given whole.", "Cooled in UppASD, the model ends in a spiral or canted state, 4.8 meV per spin below this order. In that state the Co–Co pairs at 6.06 Å that are parallel in this order have a mean cosine of +0.04, and the Co–Co pairs at 7.36 Å that are parallel in this order have a mean cosine of −0.50.", "In a classical Monte Carlo (UppASD) the cooled state orders at 11 K, against 29 K in mean field. Since that state isn't the collinear order that was calculated, neither of its temperatures is given as a value. Couplings from small turns may not hold so far from the calculated order, so they suggest only that turning some spins would lower it. In one direction the order has next to no stiffness, so the Monte Carlo's figure depends much on the shape of the sample that was simulated, and isn't given as a value.", "The remaining notes are on the crystal's structure and ground state.", "The magnetic order is undecided, since the lowest states are too close to rank with confidence.", "The crystal comes out as a metal with its U, which suits insulators: a U favours moments, and an order of charges or orbitals that would open a gap can be missed."]}, "run_times": {"this_property": ["r²SCAN single point (13 atoms, 32 k-points, spin-polarised, light settings): 27 s on 4 vCPUs (Intel Xeon).", "r²SCAN single point with exchange couplings (13 atoms, 196 k-points, spin-polarised): 8.4 min on 16 vCPUs (Intel Xeon).", "UppASD, classical Heisenberg Monte Carlo temperature scan with the model's ground state (2 spins and 49 couplings per cell, supercells of some thousands of spins): 23 s on 16 vCPUs (Intel Xeon).", "Together these used 2.4 vCPU-hours."]}}